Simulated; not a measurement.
{"formula": "K2OsBr6", "space_group": "I4/mmm", "property": "orbital make-up of the electronic states", "method": {"name": "r²SCAN+rVV10, with Löwdin's projections of the states", "program": "our DFT code", "known_error": "In our tests on 61 crystals, our DFT code and VASP agreed within 0.05 eV on a centre and 1 point on a share nine times in ten, but another choice of orbitals often changes a share by 10 to 60% of itself, and typically moves a centre by 0.1 eV, or by 0.3 for an early metal's d and 0.7 for a metal's p."}, "notes": ["Our DFT code projects the states on free atoms' orbitals, made orthogonal by Löwdin's method, and our own script averages over energy, so counts and shares are approximate.", "A shell's centre is the mean energy of the middle 80% of its filled states, over all its element's atoms, and its marks are the means around their 10% and 90% points. Its count includes its share of the bonds, so a formally empty shell has one too.", "Energies are from the valence-band top, and states are counted down to −12 eV, or −17 for K 3p and Br 4p. A shell may have gaps between its marks, so its centre is a mean and needn't be a level. Weight in a distant band can pull a mark far out, and the centre too.", "The shares of the highest filled and the lowest empty state are means over any states that are degenerate with them. Those within 0.3 eV can differ, since a flatter band nearby can outweigh that state.", "The rest of the states lies in shells that aren't named, such as most elements' outer s, or in no orbital, as between the atoms. Most metals' empty p shells aren't projected on, so their neighbours' counts and shares take in part of that weight.", "These states are calculated without spin–orbit coupling, which would split Br 4p and Os 5d, and could mix or swap the make-up of the band edges.", "The remaining notes are on the crystal's structure and ground state.", "The ground state's two gaps alone don't show whether spin–orbit coupling has inverted the bands.", "Without a U, the gap in r²SCAN+rVV10 of a compound with moments on an open d shell can be several times too narrow.", "With spin–orbit coupling a gap in r²SCAN+rVV10 is usually too narrow, unless the bands are inverted, so it needn't be nearer the real one than the gap without.", "The magnetic orders were compared without spin–orbit coupling, which is strong on Os, and can change which is lowest.", "r²SCAN+rVV10 can choose the wrong magnetic order, or give one to a crystal that really has none."], "caution": "The crystal's structure or ground state is in some doubt; see the notes after the results.", "structure": {"cell": {"a": 7.466, "c": 9.604}, "sites": [["K", "4d", 0, 0.5, 0.25], ["Os", "2a", 0, 0, 0], ["Br", "4e", 0, 0, 0.2553], ["Br", "8h", 0.2373, 0.2373, 0]], "relaxed_in": "r²SCAN+rVV10", "starting_structure": "a measured one from the Crystallography Open Database"}, "values": {"filled_shells": {"K 3p": {"electrons_per_atom": 6.0, "centre_eV": -13.5, "lower_mark_eV": -13.5, "upper_mark_eV": -13.5}, "Os 5d": {"electrons_per_atom": 6.3, "centre_eV": -3.37, "lower_mark_eV": -5.1, "upper_mark_eV": -0.5}, "Br 4p": {"electrons_per_atom": 5.4, "centre_eV": -2.9, "lower_mark_eV": -5.0, "upper_mark_eV": -1.4}}, "shares_within_0.3_eV_of_the_valence_band_top_percent": {"Os 5d": 64, "Br 4p": 34, "the rest": 2}, "shares_within_0.3_eV_of_the_conduction_band_bottom_percent": {"Os 5d": 69, "Br 4p": 28, "the rest": 2}, "shares_of_the_highest_filled_state_percent": {"Os 5d": 63, "Br 4p": 37, "the rest": 1}, "shares_of_the_lowest_empty_state_percent": {"Os 5d": 72, "Br 4p": 24, "the rest": 5}}, "ground_state": {"method": "r²SCAN+rVV10", "program": "our DFT code", "energy_above_hull_meV_per_atom": 5, "magnetic_order": "antiferromagnetic", "kind_of_order_is_decided_in_this_method": false}, "notes_on_the_results": {"notes": ["The highest energy at which K 3p holds most of the states is −13.43 eV, and the next band begins 7.10 eV above that.", "The remaining notes are on the crystal's structure and ground state.", "The crystal's relaxation began in space group Fm-3m with 9 atoms in the primitive cell, and didn't keep that symmetry.", "The crystal lies 5 meV per atom above another structure of this formula, one from our own calculations in space group P2_1/c.", "The magnetic order is undecided, since the states that were compared may fill their orbitals differently.", "Against the structure on which the magnetic orders were first compared, the lowest one's relaxation strains the crystal by up to 6.0% and shifts atoms by up to 0.12 Å.", "By the formula's charges, its Os has four 5d electrons, and in an octahedron spin–orbit coupling usually leaves such an ion with no moment (J = 0). So the real crystal may well have no moments on Os, and no order of them. In our tests K₂OsBr₆ and Ba₂YIrO₆ kept their moments even with the coupling, though both are really non-magnetic (Warzanowski et al., doi:10.1103/PhysRevB.108.125120, 2023; and Hammerath et al., arXiv:1707.06027, 2017)."]}, "run_times": {"this_property": ["Our DFT code, r²SCAN+rVV10 single point with density of states (18 atoms, 48 k-points, 384-point k-mesh for the density of states, spin-polarised): 33 s on 16 vCPUs (AMD EPYC)."]}}